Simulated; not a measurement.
{"formula": "ZrTiN2", "space_group": "R-3m", "property": "surface energy and work function", "of": {"face": "(0 0 0 1)", "termination": "half a plane of Zr, with N at 1.36 Å beneath it as cut"}, "method": {"name": "r²SCAN on a slab", "program": "dft", "known_error": "In our r²SCAN tests, work functions were 0.2 eV too low on average and up to 0.7 (37 faces of 16 crystals), and five elements' mean surface energies within 21% of measurement; compounds' are untested."}, "notes": ["The surface stress is rough: in our test on one face of a metal, it went from 0.8 to 1.9 N/m with the mesh and the thickness.", "The cut leaves half of one plane on each side, and a face that ends in a whole plane can have very different values.", "The cut breaks 35.4 Zr–N (2.26 Å), 35.4 Zr–Ti (3.12 Å) and 23.6 Zr–Zr (3.13 Å) bonds per nm², for the two new faces together.", "The slab is bare and stoichiometric. A learned potential (PET-OMat) chose its cut and starting positions, from which r²SCAN relaxed it. A reconstruction may have been missed, and no other thickness was tried."], "caution": "The crystal's structure or ground state is in some doubt; see the notes after the results.", "structure": {"cell": {"a": 3.129, "c": 15.261}, "sites": [["Zr", "3a", 0, 0, 0], ["Ti", "3b", 0, 0, 0.5], ["N", "6c", 0, 0, 0.2445]], "relaxed_in": "r²SCAN", "starting_structure": "a calculated one from the Materials Project", "slab": {"atoms": 24, "thickness_A": 15.3, "surface_cell": {"a": 3.13, "b": 5.42, "gamma": 90.0}}}, "values": {"surface_energy_J_per_m2": 3.07, "work_function_eV": 3.9, "tensile_surface_stress_averaged_over_directions_N_per_m": 2.5, "outer_atoms_move_out_from_slab_middle_A": {"Zr": -0.26}}, "ground_state": {"method": "r²SCAN", "program": "dft", "energy_above_hull_meV_per_atom": 60, "magnetic_order": "none"}, "notes_on_the_results": {"notes": ["Another cut of this face gives 3.0 J/m².", "The remaining notes are on the crystal's structure and ground state.", "Learned potentials relaxed some other structures of this formula and put them higher, and DFT didn't calculate them, so one may still be lower."]}, "run_times": {"this_property": ["The learned potential PET-OMat, first guess at the structure, which DFT may not use (4 atoms): 10 s on 4 vCPUs (AMD EPYC).", "The learned potential PET-OMat, screening and relaxations of candidate slabs, 3 runs (at most 112 atoms): from 27 s (1 face) to 56 s (12 faces) on 16 vCPUs (Intel Xeon), summing to 1.9 min.", "r²SCAN relaxation in a fixed cell (28 atoms, 72 k-points, cell with vacuum, 6 steps): 25 s on 16 vCPUs (AMD EPYC).", "r²SCAN single point (28 atoms, 162 k-points, cell with vacuum): 21 s on 16 vCPUs (AMD EPYC).", "r²SCAN single point (4 atoms, 4,860 k-points): 37 s on 4 vCPUs (Intel Xeon 6975P-C).", "r²SCAN relaxation in a fixed cell, 5 runs (cell with vacuum, 6 steps): from 28 s (24 atoms, 84 k-points) to 2.0 min (48 atoms, 42 k-points) on 16 vCPUs, summing to 6.1 min.", "r²SCAN single point, 7 runs: from 22 s (8 atoms, 2,340 k-points) to 98 s (24 atoms, 198 k-points, cell with vacuum) on 16 vCPUs, summing to 6.0 min.", "r²SCAN single point (4 atoms, 4,950 k-points): 63 s on 4 vCPUs (Intel Xeon).", "Together these used 4.1 vCPU-hours.", "These runs were for 6 cuts of its faces together."]}}